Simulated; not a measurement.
{"material": "amorphous Hf₈₂Sc₁₂Si₆ oxynitride with 30% N", "nominal_atomic_percent": {"Hf": 30.52, "N": 18.83, "O": 43.95, "Sc": 4.47, "Si": 2.23}, "how_its_cells_were_made": "The learned potential PET-MAD-S 1.6 cooled 6 melts of about 100 atoms (starting temperature 4300 to 4500 K) at 95 to 880 K/ps, with its pressure corrected to DFT's, to 45% of their starting temperature, and then to 300 K in a few ps. VASP, in r²SCAN+rVV10 without spin, then relaxed each glass's atoms and volume at 0 K. Springs kept the hot anions from pairing. So fast a quench leaves more disorder than a real glass has, and the composition may really crystallise or unmix.", "cell": "Number 1 of 6. One cell's values scatter about the glass's.", "atoms_in_the_cell": {"Hf": 31, "N": 19, "O": 45, "Sc": 5, "Si": 2}, "structure": {"method": "A learned potential's quench, last relaxed in r²SCAN+rVV10 by our DFT code.", "cubic_cell_side_angstrom": 10.863, "positions_angstrom": {"Hf": [[10.07, 7.33, 3.02], [6.63, 0.22, 10.19], [10.42, 7.78, 7.19], [7.41, 5.53, 2.61], [4.42, 3.3, 9.2], [2.39, 7.7, 2.83], [9.62, 5.55, 0.21], [9.32, 2.66, 2.48], [4.24, 0.48, 6.97], [5.92, 2.51, 1.7], [10.75, 2.52, 5.95], [3.84, 8.75, 9.84], [0.07, 10.15, 4.17], [1.26, 6.07, 5.37], [9.29, 8.6, 10.25], [6.34, 9.07, 7.27], [5.01, 8.29, 4.36], [0.59, 10.79, 1.17], [7.26, 1.86, 7.49], [1.32, 10.76, 9.13], [7.66, 6.49, 5.72], [6.09, 8.3, 1.25], [8.08, 10.62, 2.47], [0.96, 4.67, 1.97], [4.01, 4.76, 3.46], [4.11, 5.81, 0.34], [1.71, 5.54, 9.09], [9.22, 4.74, 7.9], [10.42, 2.34, 9.93], [6.99, 6.02, 9.55], [5.48, 0.6, 4.19]], "N": [[1.35, 6.75, 7.39], [1.34, 3.91, 6.12], [10.02, 0.61, 2.49], [5.29, 9.93, 5.7], [8.25, 8.33, 6.6], [5.82, 0.34, 8.26], [8.92, 3.02, 6.86], [4.0, 4.49, 5.57], [0.75, 9.01, 2.6], [5.17, 9.89, 0.11], [9.52, 5.37, 2.27], [3.33, 4.85, 8.03], [5.8, 7.28, 5.94], [1.22, 1.38, 10.44], [0.87, 6.18, 3.35], [8.94, 9.62, 4.09], [9.3, 6.84, 9.16], [10.39, 3.31, 0.89], [3.18, 6.94, 4.7]], "O": [[9.95, 7.64, 0.97], [0.85, 0.98, 4.99], [3.36, 2.34, 7.5], [2.08, 0.65, 2.26], [5.13, 3.02, 3.68], [7.44, 1.18, 0.99], [2.9, 5.8, 1.98], [7.56, 3.58, 2.14], [10.33, 3.13, 4.08], [5.34, 2.09, 10.6], [6.0, 1.66, 5.87], [8.21, 7.05, 3.83], [7.33, 5.61, 7.59], [3.47, 9.37, 3.45], [3.06, 10.25, 8.25], [10.29, 9.91, 6.32], [9.72, 5.91, 6.33], [8.03, 0.06, 6.56], [8.4, 1.38, 9.18], [5.69, 6.95, 2.82], [6.15, 9.62, 3.01], [2.17, 9.74, 10.77], [3.04, 4.25, 10.51], [3.82, 8.09, 1.26], [5.49, 7.28, 10.42], [10.11, 10.58, 10.43], [7.28, 1.28, 3.49], [3.64, 1.05, 5.06], [0.05, 4.12, 8.98], [6.93, 4.92, 4.56], [8.3, 4.46, 9.83], [4.77, 8.11, 8.13], [2.89, 6.94, 9.93], [0.11, 7.85, 5.12], [2.4, 3.63, 3.08], [5.94, 3.32, 7.79], [0.78, 5.66, 0.22], [4.71, 0.97, 2.32], [5.24, 4.59, 1.73], [7.74, 9.51, 9.11], [0.08, 1.17, 7.97], [10.75, 9.15, 8.7], [7.81, 9.33, 0.86], [5.49, 4.83, 9.93], [7.53, 6.48, 0.7]], "Sc": [[2.35, 1.76, 3.83], [3.65, 10.3, 1.61], [5.83, 3.63, 5.59], [4.03, 6.51, 6.76], [9.39, 10.72, 8.19]], "Si": [[8.74, 9.68, 5.74], [2.94, 3.81, 6.73]]}}, "density": {"method": "The volume that VASP's r²SCAN+rVV10 gave after the learned potential's quench.", "known_error": "It was 4% from the measured density (root mean square) in 45 oxide glasses and dense films.", "g_per_cm3": 8.81}, "thermal_conductivity": {"method": "Calculated by the harmonic theory of Allen and Feldman, in r²SCAN+rVV10 without spin, by our plane-wave PAW DFT code. That relaxed the cell's atoms again at its volume, to 0.003 eV/Å, and found its force constants by perturbation theory, at 500 eV and Γ. They were interpolated to 4×4×4 wavevectors, with the long-ranged forces of the Born charges. A mode's diffusivity sums its couplings to the others by the heat flux, and we gave that sum's delta function a Gaussian's standard deviation of 1.1 meV, which is four spacings of the lower half of the modes. The modes have Bose–Einstein statistics, and the structure is frozen at every temperature. Anharmonicity, the long free paths of sound waves, any electrons' heat and a film's interfaces are left out.", "known_error": "It usually reads low, and it failed its check on films. For about 55 bulk oxide glasses at room temperature, it gave a median 0.8 of the measured value, and 0.65 to 1.1 for eight in ten. About a quarter of those were measured as diffusivities, which we multiplied by our own heat capacities. For 19 oxide and nitride films the median was 0.8 too, but that range was 0.5 to 1.6, and it predicted the changes between one laboratory's films no better than assuming none. In–Zn and In–Ga–Zn oxides read 0.45 to 0.75, and no oxide of Hf or Zr could be checked. Other temperatures are nearly unchecked, and the cold values can be much lower still, as Si₃N₄'s was at 100 K.", "cautions": ["Some of these results are doubtful; see the notes after them."], "at_300_k_w_per_m_k": 0.819, "along_x_y_and_z_at_300_k_w_per_m_k": [0.815, 0.77, 0.872], "by_temperature_w_per_m_k": {"100 K": 0.41, "150 K": 0.559, "200 K": 0.674, "250 K": 0.758, "300 K": 0.819, "400 K": 0.896, "500 K": 0.938, "600 K": 0.964}, "notes_on_the_results": {"cautions": ["In this cell, some interpolated modes away from Γ are imaginary, and are left out."]}}, "dielectric_response": {"method": "Perturbation theory in r²SCAN+rVV10 by our DFT code, on a shifted 2×2×2 mesh, with the ions' part from the harmonic modes at Γ. One soft mode can dominate that part in a cell.", "known_error": "These weren't themselves checked against measurements. In 356 oxide cells both constants were a median 2% above those of a method in VASP, whose static constant erred by about 25% against measured oxides. That one was 1.6 to 1.8 times too high for five of nine films with much La or Zr, and only 0.4 to 0.6 of the four highest measured constants, those of Nb₂O₅, SrTa₂O₆, LaLuO₃ and a bismuth borate.", "electronic_dielectric_constant": 5.25, "static_dielectric_constant": 31.7, "mean_born_charges_e": {"Hf": 4.9, "N": -3.17, "O": -2.61, "Sc": 3.83, "Si": 3.22}}, "notes_on_the_results": {"remarks": ["2 of the 6 melts showed Bragg peaks at first, and ended amorphous only when cooled again, faster."]}, "run_times": ["r²SCAN+rVV10 relaxation, perturbation theory with a field and Allen–Feldman sums in our DFT code (102 atoms): 873 s on 16 vCPUs (AMD EPYC)."]}